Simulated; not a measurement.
{"formula": "Cs2WI6", "space_group": "Fm-3m", "property": "relaxed structure and formation energy", "method": {"name": "r²SCAN+U+rVV10 (U = 3 eV on W)", "program": "dft", "known_error": "On oxides and halides with a U in our tests, it missed measured formation enthalpies by 0.03 eV per atom and volumes by 2% on average. Its competing phases and elements may have used any of our builds. Put on one zero, their energies agreed within 0.13 meV per atom in nine of ten, but about one magnetic run in fifty ended in another state."}, "notes": ["A learned potential took the relaxation's first steps, and DFT finished it. No distortion of lower symmetry was looked for, except any that an order of spins or orbitals brings, so the crystal may be unstable against one.", "The values with spin–orbit coupling rest on a further run, with no atom moved and the spins started along c. All the others leave it out.", "The hull is built from a list of measured and predicted phases of these elements, in the same method. Most of those were relaxed by a learned potential and then loosely by DFT, which in a few left the potential's cell as it was.", "The energies of the metals with a U, and of O₂, F₂ and Cl₂, each have a shift that is fitted to measured formation enthalpies.", "The formation energy is relative to bcc Cs, W's fitted energy and solid I₂.", "Our list of phases has no other structure of this formula, so none was compared.", "Its gap is called direct or indirect in the zone of the magnetic cell, which is twice as large as the crystal's primitive cell and folds its bands.", "The formation energy isn't corrected for spin–orbit coupling.", "The magnetic orders were compared without spin–orbit coupling, which is strong on W, and can change which is lowest.", "r²SCAN+U+rVV10 can choose the wrong magnetic order, or give one to a crystal that really has none."], "caution": "Some of these results are doubtful; see the notes after them.", "values": {"formation_energy_eV_per_atom": -0.941, "energy_above_hull_meV_per_atom": 6, "band_gap_eV": 0.95, "gap_is_direct": true, "least_direct_gap_eV": 0.95, "density_g_per_cm3": 5.33, "volume_Å3_per_atom": 41.91, "magnetic_order": "antiferromagnetic", "kind_of_order_is_decided_in_this_method": false, "net_moment_μB_per_formula_unit": 0.0, "band_gap_with_spin_orbit_eV": 0.76, "dimensions_of_bonding": 3, "is_polar": false, "nearest_neighbours_Å": {"W–I": 2.78, "Cs–I": 4.06}, "neighbours": {"Cs": "12 I at 4.06 Å [CsI₁₂ cuboctahedron]", "W": "6 I at 2.78 Å [WI₆ octahedron]", "I": "1 W at 2.78 Å and 4 Cs at 4.06 Å"}, "lowest_mixture_of_other_formulas": [{"formula": "Cs3W2I9", "space_group": "P6_3/mmc", "share_of_atoms": 0.778, "formation_energy_eV_per_atom": -0.945, "structure_is_by_analogy": true}, {"formula": "CsI3", "space_group": "Pnma", "share_of_atoms": 0.222, "formation_energy_eV_per_atom": -0.954, "structure_is_from": "the Materials Project"}], "energy_above_that_mixture_meV_per_atom": 6}, "structure": {"cell": {"a": 11.469}, "sites": [["Cs", "8c", 0.25, 0.25, 0.25], ["W", "4a", 0, 0, 0], ["I", "24e", 0.2424, 0, 0]], "relaxed_in": "r²SCAN+U+rVV10 (U = 3 eV on W)", "before_relaxation": {"source": "a calculated one, made by putting other elements into a structure from the Materials Project or the Crystallography Open Database and relaxing it with the learned potential PET-OMat", "space_group": "Fm-3m", "cell": {"a": 11.835}, "sites": [["Cs", "8c", 0.25, 0.25, 0.25], ["W", "4a", 0, 0, 0], ["I", "24e", 0.2345, 0, 0]]}}, "notes_on_the_results": {"notes": ["The magnetic order is undecided, since the lowest states are too close to rank with confidence. The spins lie 8.1 Å or more apart and hardly couple, so they would be paramagnetic at all but the lowest temperatures.", "The gap depends on the order: in r²SCAN+U+rVV10 and on the same k-points, another state, with a net moment of 2.0 μB per formula unit, has a gap that is 0.13 eV narrower.", "Occupations of the d shells' natural orbitals, out of 1 for each spin, with U = 3 eV on W: W, majority 0.99 × 2, 0.50 × 2, 0.27 and minority 0.42 × 2, 0.16, 0.12 × 2.", "The electrons with a U may settle in several states, and this is the lowest that a search found in this cell. The orbitals with a U have less symmetry than the starting structure, and the atoms were free to follow.", "Its band edges weren't searched for again with spin–orbit coupling, so its gap with that may be too wide.", "The gap in r²SCAN+U+rVV10 may be too narrow, but a U on Mo or W can also open a gap in a crystal that is really a metal."]}, "run_times": {"relaxation_and_ground_state": ["r²SCAN+U+rVV10 single point, 3 runs (9 atoms, 3×3×3 k-mesh, spin-polarised): 26 to 94 s each on 4 vCPUs (Intel Xeon), summing to 2.9 min.", "r²SCAN+U+rVV10 search for the lowest filling of the orbitals, 3 runs (spin-polarised, light settings): from 29 s (9 atoms, 2×2×2 k-mesh) to 8.3 min (9 atoms, 9 k-points) on 4 vCPUs (Intel Xeon), summing to 10 min.", "r²SCAN+U+rVV10 single point, 10 runs: from 13 s (9 atoms, 3×3×3 k-mesh, light settings) to 40 s (9 atoms, 3×3×3 k-mesh, spin-polarised) on 4 vCPUs (Intel Xeon), summing to 3.9 min.", "r²SCAN+U+rVV10 single point, 3 runs (spin-polarised): from 12 s (9 atoms, 128 k-points) to 21 s (18 atoms, 32 k-points, light settings) on 16 vCPUs, summing to 46 s.", "r²SCAN+U+rVV10 relaxation, 6 runs (spin-polarised): from 11 s (9 atoms, 5×5×5 k-mesh, 2 steps) to 33 s (18 atoms, 64 k-points, 2 steps) on 16 vCPUs (Intel Xeon), summing to 1.9 min.", "r²SCAN+U+rVV10 single point with band energies, 3 runs (18 atoms, spin-polarised): from 26 s (64 k-points, bands at 16 k-points) to 2.5 min (64 k-points, bands at 77 k-points) on 16 vCPUs, summing to 3.4 min.", "r²SCAN+U+rVV10+SOC single point with band energies (18 atoms, 18 k-points, bands at 9 k-points): 3.4 min on 16 vCPUs (Intel Xeon).", "Together these used 3.6 vCPU-hours."]}}